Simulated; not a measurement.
{"formula": "AlSbSe3", "space_group": "Cmc2_1", "property": "electric field gradients and quadrupole couplings", "method": {"name": "r²SCAN+rVV10", "program": "dft", "known_error": "In our tests on 74 crystals, 83 quadrupole couplings of various elements lay typically 10% from the measured ones, and within 25% four times in five, though small ones can be far off."}, "notes": ["The gradients are for atoms at rest. Vzz is the tensor's principal value of largest size. A coupling is the size of eQVzz/h, for the isotope's tabulated quadrupole moment Q (Stone, IAEA, INDC(NDS)-0833, 2021). A site's number counts its element's sites in the structure's order.", "Spin–orbit coupling is left out, which can move the gradients at and beside Sb. In our tests it moved some heavy elements' by next to nothing, and Bi's in Bi₂Se₃ by over half.", "The remaining notes are on the crystal's structure and ground state.", "The gap in r²SCAN+rVV10 is typically 20 to 30% too narrow, by our tests.", "With spin–orbit coupling a gap in r²SCAN+rVV10 is usually too narrow, so it needn't be nearer the real one than the gap without."], "caution": "Some of these results are doubtful; see the notes after them.", "values": {"sites": {"Al": {"Vzz_1e21_V_per_m2": -2.23, "asymmetry": 0.08, "isotope": "27Al", "quadrupole_coupling_size_MHz": 7.91, "highest_NQR_line_MHz": 2.37}, "Sb": {"Vzz_1e21_V_per_m2": -3.16, "asymmetry": 0.79, "Vzz_axis": "towards a neighbouring Se", "isotope": "121Sb", "quadrupole_coupling_size_MHz": 41.4, "highest_NQR_line_MHz": 11.3}, "Se1": {"Vzz_1e21_V_per_m2": 8.26, "asymmetry": 0.83}, "Se2": {"Vzz_1e21_V_per_m2": 6.09, "asymmetry": 0.79}, "Se3": {"Vzz_1e21_V_per_m2": -16.1, "asymmetry": 0.82}}}, "structure": {"cell": {"a": 3.969, "b": 21.925, "c": 6.336}, "sites": [["Al", "4a", 0, 0.1111, 0], ["Sb", "4a", 0, 0.3423, 0.0627], ["Se", "4a", 0, 0.0859, 0.3596], ["Se", "4a", 0, 0.2091, 0.8424], ["Se", "4a", 0, 0.4365, 0.3355]], "relaxed_in": "r²SCAN+rVV10", "starting_structure": "a calculated one from the Alexandria database"}, "ground_state": {"method": "r²SCAN+rVV10", "program": "dft", "energy_above_hull_meV_per_atom": 32, "magnetic_order": "none"}, "notes_on_the_results": {"notes": ["By Löwdin's projections, Sb's p orbital along the axis of Vzz holds 0.80 electrons, and the two across it 0.80 each on average. These counts move charge from anions to cations, so they compare only between sites with like neighbours, and to about 0.03 electron. In our tests an imbalance of under 0.2 electron followed the gradient poorly.", "Where the asymmetry is near 1, Vzz's sign and axis say little."]}, "run_times": {"this_property": ["r²SCAN+rVV10 single point with electric field gradients (10 atoms, 144 k-points): 29 s on 4 vCPUs (AMD EPYC).", "r²SCAN+rVV10 single point (10 atoms, 144 k-points): 42 s on 4 vCPUs (AMD EPYC).", "Together these used 4.7 vCPU-minutes."]}}